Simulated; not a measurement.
{"formula": "Zn8TeSe7", "space_group": "F-43m", "property": "lattice thermal conductivity", "of": {"temperature_K": 300}, "method": {"name": "the phonons' Boltzmann equation with three-phonon, four-phonon and isotope scattering, and wave-like tunnelling between branches, on forces from r²SCAN", "program": "The DFT code, phono3py 4.13 and FourPhonon 1.3, with our own scripts for the force constants", "known_error": "In our test of r²SCAN near 300 K on 44 crystals that are bonded in three dimensions, it lay typically 13% above single crystals' measured values and 50% above polycrystals', and one in ten was off by a factor of 2."}, "notes": ["The conductivity is the ordered model's. Scattering by disorder is left out, so the disordered alloy's may be several times lower, above all where it mixes unlike masses.", "The conductivity is a mean over directions, for the perfect lattice as it is at 0 K, whether or not that survives to this temperature.", "The force constants were fitted to the forces in 54 randomly displaced supercells, with Born charges found by perturbation theory with r²SCAN.", "The strongest bonds set the cubic forces' share, which says little of a loosely held atom.", "The carriers' medians are weighted by the heat that each mode carries, and that of the free path needn't be the product of the other two. These medians follow whichever modes still carry the heat, so more scattering can raise them.", "Branches are counted from the lowest at each wavevector.", "The phonons' mesh has 343 wavevectors, and a listed mode's share of the heat is that of all its equivalent wavevectors together. The modes nearest Γ also stand for the longer waves that the mesh misses, so their shares, and those of the lowest frequencies, depend on the mesh.", "Tunnelling between branches is in the conductivity, and is left out of the shares of the heat and of the medians. Tunnelling isn't calculated again for any figure in grains, with one isotope or without four-phonon scattering.", "The grains' walls are taken to scatter every phonon.", "This cell is nearly made up of copies of a smaller one, whose branches it folds together, so tunnelling's share isn't settled. In our test, on structures that a learned potential relaxed and with its forces, practically pure MgO, Si and AlN in cells of 16 to 64 atoms got 11 to 25% less conductivity than in their own cells, and up to 22% of it counted as tunnelling, against under 1%.", "Wavevectors q are in the reciprocal axes of the conventional cell.", "The values leave out spin–orbit coupling.", "The remaining notes are on the crystal's structure and ground state.", "The gap in r²SCAN is typically 20 to 30% too narrow, by our tests.", "With spin–orbit coupling a gap in r²SCAN is usually too narrow, so it needn't be nearer the real one than the gap without."], "values": {"conductivity_W_per_m_K": 14, "isotopically_pure_conductivity_W_per_m_K": 14, "conductivity_in_100_nm_grains_W_per_m_K": 6.2, "lattice_thermal_diffusivity_mm2_per_s": 8.1, "isochoric_heat_capacity_MJ_per_m3_K": 1.68, "heat_carriers": {"median_free_path_nm": 160, "median_speed_km_per_s": 2.1, "median_lifetime_ps": 62, "percent_of_heat_capacity_that_carries_half_the_heat": 1.2}, "frequency_below_which_heat_is_carried_cm-1": {"50%": 41, "90%": 93}, "percent_of_heat_by_frequency_cm-1": {"0 to 20": 9, "20 to 40": 39, "40 to 60": 25, "60 to 80": 12, "80 to 100": 8, "100 to 120": 2, "over 120": 5}, "percent_of_heat_by_branch": {"1": 27, "2": 20, "3": 21, "4": 2, "5": 3, "6": 1, "7 to 48": 26}, "modes_that_carry_the_most_heat": [{"branch": 3, "at": "q = (2/7, 0, 0)", "equivalent_wavevectors": 6, "frequency_cm-1": 33, "speed_km_per_s": 4.0, "lifetime_ps": 200, "percent_of_heat": 7.6}, {"branch": 3, "at": "q = (1/7, 1/7, 1/7)", "equivalent_wavevectors": 8, "frequency_cm-1": 34, "speed_km_per_s": 4.6, "lifetime_ps": 93, "percent_of_heat": 6.9}, {"branch": 2, "at": "q = (1/7, 1/7, 1/7)", "equivalent_wavevectors": 8, "frequency_cm-1": 15, "speed_km_per_s": 2.0, "lifetime_ps": 340, "percent_of_heat": 4.7}, {"branch": 1, "at": "q = (1/7, 1/7, 1/7)", "equivalent_wavevectors": 8, "frequency_cm-1": 15, "speed_km_per_s": 2.0, "lifetime_ps": 340, "percent_of_heat": 4.7}, {"branch": 3, "at": "q = (2/7, 2/7, 0)", "equivalent_wavevectors": 12, "frequency_cm-1": 50, "speed_km_per_s": 4.0, "lifetime_ps": 63, "percent_of_heat": 4.1}, {"branch": 1, "at": "q = (3/7, 1/7, 1/7)", "equivalent_wavevectors": 24, "frequency_cm-1": 31, "speed_km_per_s": 2.4, "lifetime_ps": 94, "percent_of_heat": 3.9}, {"branch": 2, "at": "q = (3/7, 1/7, 1/7)", "equivalent_wavevectors": 24, "frequency_cm-1": 32, "speed_km_per_s": 2.1, "lifetime_ps": 100, "percent_of_heat": 3.5}, {"branch": 1, "at": "q = (2/7, 0, 0)", "equivalent_wavevectors": 6, "frequency_cm-1": 21, "speed_km_per_s": 2.5, "lifetime_ps": 200, "percent_of_heat": 3.0}], "heat_capacity_weighted_anharmonic_linewidth_percent_of_frequency": 0.99, "cubic_forces_at_classical_thermal_displacements_percent_of_harmonic": 21, "four_phonon_percent_of_heat_carrying_phonons_scattering": 14, "tunnelling_percent_of_conductivity": null}, "structure": {"cell": {"a": 11.449}, "sites": [["Zn", "16e", 0.1299, 0.1299, 0.1299], ["Zn", "16e", 0.6247, 0.6247, 0.6247], ["Te", "4a", 0, 0, 0], ["Se", "4b", 0.5, 0.5, 0.5], ["Se", "24g", 0.5005, 0.25, 0.25]], "relaxed_in": "r²SCAN", "starting_structure": "an ordered model of a disordered alloy, made by putting other elements into a structure from the Materials Project or the Crystallography Open Database and relaxing it with the learned potential PET-OMat"}, "ground_state": {"method": "r²SCAN", "program": "dft", "energy_above_hull_meV_per_atom": 13, "magnetic_order": "none"}, "notes_on_the_results": {"notes": ["The conductivity would be 18% higher without four-phonon scattering, and 1% lower in the relaxation-time approximation.", "Our own correction for the longest sound waves, which phono3py's mesh samples poorly, gives 14% of the conductivity.", "A separate calculation of its harmonic spectrum, by frozen waves, found no imaginary mode at its own wavevectors."]}, "run_times": {"this_property": ["Drawing of randomly displaced supercells: 1 s on 4 vCPUs (AMD EPYC).", "r²SCAN single point, 6 runs (48 atoms, 4 k-points): 16 to 26 s each on 4 vCPUs (AMD EPYC), summing to 2.3 min.", "r²SCAN single point, 52 runs: from 12 s (48 atoms, 2×2×2 k-mesh) to 55 s (80 atoms, 12 k-points) on 16 vCPUs (AMD EPYC), summing to 20 min.", "r²SCAN DFPT permittivity and Born charges with their ground state (16 atoms, 4×4×4 k-mesh, 4×4×4 k-mesh for the density and further k-points of its own for the field's response): 33 s on 16 vCPUs (AMD EPYC).", "phono3py and FourPhonon, phonon Boltzmann transport with three-phonon scattering and randomly sampled four-phonon processes, after a fit of force constants to given forces (16 atoms, 343 three-phonon q-points): 55 s on 16 vCPUs (Intel Xeon).", "Together these used 6.0 vCPU-hours."]}}